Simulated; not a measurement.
{"film": "Ru", "face": "Ru(0001)", "precursor": "Ru(tmm)(CO)3", "co_reactants": ["CH3CH(CH3)OH"], "abbreviations": {"tmm": "trimethylenemethane, C4H6"}, "about": "A calculated cycle of thermal atomic layer deposition (ALD), in growth on one face of the film itself, so it says nothing of nucleation on another material. Its values are calculated, and use a measurement only where they say so. The precursor and the process may never have been tried, and volatility wasn't calculated. * marks an adsorbed species, (g) a gas and (s) a solid. Formulas show which atoms are joined, and no multiple bonds.", "caveat": "In rev-vdW-DF2's tests of this slab with Cl, CO and an adatom, a finer k-mesh than the energies' moved an energy of adsorption by up to 0.01 eV (0.5%), a wider cell (where the site was the same) by 0.01 eV (0.6%), and more held layers by 0.07 eV (3.3%), where the percentages are of those energies' mean size.", "series": ["Thermal ALD on Ru(0001) with CH3CH(CH3)OH, in which the metal's precursor changes", "Thermal ALD on Ru(0001) from Ru(tmm)(CO)3, in which the co-reactant changes", "Thermal ALD from Ru(tmm)(CO)3 and CH3CH(CH3)OH, in which the film or its face changes"], "conditions": "Ru(tmm)(CO)3 at 10 Pa for 2 s, then CH3CH(CH3)OH at 100 Pa for 10 s, each followed by 5 s in vacuum.", "method": {"slab": "The slab was cut from the crystal at rev-vdW-DF2's lattice (a = 2.711, c = 4.276 Å), and is 6.4 Å thick, with its lowest 50% of atoms held.", "dft": "Plane-wave PAW DFT in our DFT code. Each adsorbed fragment and each step was calculated alone on a slab about 11 to 14 Å wide. Learned potentials proposed poses and paths, and rev-vdW-DF2 gave the structures and the adsorbates' harmonic vibrations. r²SCAN+rVV10, optB88-vdW and RPBE are single points on those. optB88-vdW is close kin to rev-vdW-DF2, so their agreement shows little. RPBE has no dispersion, and can leave a molecule unbound on those structures, which acts as a false barrier to its landing, so its kinetics means little for bulky precursors.", "network": "The steps were listed by rule: the loss of each ligand, the scissions of small fragments, chosen transfers of H and of ligands, and the ways to volatile products. A step outside that list may be faster. A metal complex or silane that any of our cycles doses is taken only in the pose in which it lands, even where a step makes it on the face. Some have a form that is lower by 0.2 to about 2 eV, so such a step can be far too slow. A larger ligand breaks down only by the one or two routes that a rough search with the learned potential PET-MAD found easiest, and takes H in one order. That choice matters: for one Ru precursor, adding other cycles' carbon fragments cut the growth 7 to 600 times, and the precursor's own deposition thousands of times.", "rates": "Harmonic transition-state theory, on the adsorbates' own modes less a saddle's lowest, with those under 50 cm⁻¹ raised to that, and ideal gases with their full entropy. There's no tunnelling, and equivalent paths count once. Diffusion and a molecule's landing in its adsorbed state are assumed to have no barrier. An atom joins or leaves a solid, with no barrier, as a bare adatom. On a flat face a lone one usually lies well above the solid, so the last ligand may leave more easily at a real step or island. A metal atom can also do so with one of the face's O, as at a kink, and in a further run with one halogen. Either can give etching, which may or may not be real. Where DFT's layers of a compound film's own elements, or of Al or Zn, gather into islands, atoms also pass straight between those and the solids, which can speed etching as well as growth, though a step's values are a lone adatom's. Other atoms first have to leave theirs.", "simulation": "Our own mean-field rate equations, with 15 sites a nm² and nothing fitted to measurements, ran from the clean face for up to 100 cycles. Residues can go on building up for thousands, so even a growth that isn't marked as still changing may later fall, or stop. By-products never return, one with a metal, Si or B but no C or H leaves no faster than its vapour pressure in that functional allows (where it isn't also a reactant, and the calculated solids and 100 Pa of O2 can make it up; RPBE's is often many powers of ten above the others', and can give false etching), and the face keeps its structure. In a cycle, residues stay on top and block the face, and a solid that their chemical potentials favour is only noted. The precursor was also run by itself, on the steps that all its cycles on this face share, and once more with its metal's carbides, nitrides, oxides and phosphides free to grow and one atomic layer of the film within reach. Any carbon of its own can also become graphite, with no barrier, in a third such run, and in no other. In those three its own O, and its N except on a nitride, are crowded as its other fragments are. No other solid has a surface of its own, so the model can miss the growth of an oxide that ends a real window. The cycles ended sooner only where they repeated exactly, or were very slow to integrate. Any others are marked as still changing if their deposit varied by over 5% plus 0.005 atoms a nm² in the last 30, unless they swing. A swing's mean can depend on the time steps. Bare foreign adatoms that are under 1e-20 a site name no solid, unless the face also holds islands of them, or bare carbon chains.", "crowding": "A fragment's binding weakens as in DFT's layers of it, or of one with the same two or more atoms other than H, and steeply beyond the densest, which a small cell can make too sharp for a large ligand. Any other, and NH3, is raised by the layer's spreading pressure times its van der Waals footprint, and if it's volatile by at most its binding. Any attraction in DFT's layers is left out, unless single atoms gather into islands. A gas with a calculated vapour pressure counts as volatile above 1e-4 Pa, a sharp switch that can itself start or stop the growth. Only this cycle's own layers lend their curves, so another cycle on this face may crowd the same fragment differently. A molecule that may lie on top of the layer takes almost no room, so one that evaporates slowly can pile up past a layer. A metal complex's saddle is raised as its reactants are, and any other by the mean of its two sides. There are no hydrogen bonds between unlike species, so NH3 and H2O are hindered too much. In 5678 of our rev-vdW-DF2 calculations of a fragment or a saddle in a layer of another, made after this rule was chosen, the mean rise was 0.52 eV, and 0.80 eV by this rule, whose mean error was 0.50 eV (77% of the rises' mean size). 40% of those layers were of O, CO, Cl or F, and 75% on pure metals. A full layer can jam, since a step's products need their whole size in it, which can give a false lack of growth. Growth can be very sensitive to those sizes: making one residue 7% smaller cut one cycle's a hundredfold, and giving fragments that differ only in H their own sizes, in place of one, moved some onsets by over 200 K, in several functionals alike. The model also assumes that H crowds only H, that bare metal atoms crowd only each other, that a co-reactant's own O, N, halogen, Si, B, Al or Zn species crowd only each other (but for O beside a halide or oxide precursor), and that all the rest crowd each other. In DFT's layers those groups do crowd each other. The assumption stands in for a real layer's defects and for reactions on top of it, so the groups' amounts can add up to more than a real face holds. One further run has a single group. Where a layer was calculated in two cells, and its lone fragment binds more strongly in the wider one than in the narrower, that gain is left out, as is any smaller repulsion."}, "checks_against_measurements": ["This model missed our pass mark against published processes (70% of each outcome right, and temperatures within 50 K, better than guessing their median and 75% in order). So did an earlier version, whose cases guided its changes. It ran at its own doses, on flat faces, and is fitted to no case, but wasn't built blind to any. Growth counted, self-limited or not, at any temperature that the paper tried, unless one foreign solid stayed favoured. The figures are rev-vdW-DF2's. Its new cases are too few for a pass. Of 6 processes that grew the metal, it grew it in 3, but all of those are just old cases with one more dose. In 6 that grew an oxide or a nitride, it grew no metal, but nothing else either. For 7 precursors, its temperatures of decomposition were a mean 219 K from the published ones (42% of the absolute temperature; +162 K with its sign), or 120 K (23%; +40 K) if their carbon can become graphite, against 85 K for guessing their median. Many of the published ones are only upper bounds, and one is disputed. On the old cases, which are no test of the changes, it grew the metal in 19 of the 24 that did (RPBE in 4, and rev-vdW-DF2 in 2 if every adsorbate crowds every other), and wrongly in 3 of the 11 that didn't. It was off by 78 K (16%; +58 K) in 18 lowest reported temperatures of growth, against 47 K for guessing, and by 267 K (50%; +255 K) in 8 of decomposition, or 126 K (24%; +37 K) with graphite, against 86 K. Temperatures outside 50 to 650 °C count as those ends, and without graphite 9 of the 15 precursors didn't decompose below 650 °C. Most of the processes that grew the metal burn the ligands of Ru, Rh or Ir, and none confirms the model's growth from a chloride, or of a silicide or an aluminide.", "Against the tabulated enthalpies of 26 whole reactions of 12 precursors (halides, carbonyls and RuO₄), for each molecule of precursor, the mean absolute error was 1.57 eV (47% of the mean size) in rev-vdW-DF2, 1.59 (47%) in r²SCAN+rVV10, 1.94 (57%) in optB88-vdW and 1.76 (52%) in RPBE. Every one was too far uphill in every method, so the methods' spread doesn't show this error. VASP repeated three of them in all but RPBE, and was a further 0.05 to 0.36 eV uphill (2% to 13% of the error). In rev-vdW-DF2, 93 differences between them of over 0.3 eV (5.1 on average) were 15% off, and 95% had the right sign. So rev-vdW-DF2 missed our pass mark (0.5 eV and 15%). For 3 that burn two precursors' ligands, the mean absolute error was 5.53 eV (8.9% of the mean size) in rev-vdW-DF2, 4.46 (7.1%) in r²SCAN+rVV10, 5.67 (9.1%) in optB88-vdW and 4.88 (7.8%) in RPBE. So rev-vdW-DF2 missed our pass mark (the same).", "Against 15 barriers of small molecules on Ru, Rh, Ir and NiAl, derived from measurements (three are those of functionals that match molecular beams, one of them RPBE), the mean absolute error was 0.41 eV (46% of the mean size) in rev-vdW-DF2, 0.50 (55%) in r²SCAN+rVV10, 0.35 (39%) in optB88-vdW and 0.16 (18%) in RPBE. On average rev-vdW-DF2 put the 7 from the gas 0.56 eV (77%) too low, the 5 splittings on the surface 0.29 eV (31%) too low and the 3 recombinations 0.28 eV (22%) too high. In rev-vdW-DF2, 29 differences between them of over 0.2 eV (0.87 on average) were 58% off, and 86% had the right sign. So rev-vdW-DF2 missed our pass mark (0.2 eV and 25%, with differences under 50% off and 85% right in sign). RPBE met it. Trends between faces are barely tested. No measured case had a halogen, a precursor or a large ligand, or was on Mo or a silicide.", "Against 9 binding energies of H, O and small molecules on Ru, Rh and Ir, derived from measurements, the mean absolute error was 0.33 eV (29% of the mean size) in rev-vdW-DF2, 0.49 (43%) in r²SCAN+rVV10, 0.33 (29%) in optB88-vdW and 0.29 (25%) in RPBE. In rev-vdW-DF2, all of them were too strong. RPBE's error is mostly that of NH₃ and two alkanes, which it binds too weakly or not at all. In rev-vdW-DF2, 7 differences between them of over 0.2 eV (0.61 on average) were 25% off, and 100% had the right sign. So rev-vdW-DF2 missed our pass mark (0.2 eV and 25%, with differences under 50% off and 85% right in sign). Trends between faces are barely tested. No measured case had a halogen, a precursor or a large ligand, or was on Mo or a compound."], "this_network": {"fragments": 70, "steps": {"with a saddle": 95, "with no saddle on their lowest proposed path": 3, "with an estimated top": 2}, "layers": 11}, "how_steps_are_given": "Each functional's list is the reaction energy and the barrier (electronic, in eV), and log10 of the rate constant per second at 200, 300 and 400 °C. All are for the bare face, and count from reactants that lie apart, so crowding changes them. A rate is the constant times each reactant's coverage, and a landing's is for one site at its dose's pressure. The bonds and the prefactor are rev-vdW-DF2's, and the prefactor goes with the electronic barrier at 300 °C. The lists of fastest steps rank only scissions, chosen transfers and desorption, and not additions or most other reverse steps, which may be faster.", "cycle": {"simulation": "rev-vdW-DF2's at 375 °C", "outcome": "unlimited growth, with solid C favoured; the precursor by itself deposits more if its residues can form RuC (which is unstable to its elements at 300 °C, and so stands for an impure film)", "its last cycle's balance for each Ru atom, to two figures, without traces but with side reactions, which an endless supply of gas can make huge": "Ru(tmm)(CO)3(g) → Ru(s) + 2 C2H2(g) + 3 CO(g) + H2(g)", "route": "One closed route along that cycle's net flows, for one unit of Ru. Others run beside it, so its net reaction needn't be the balance. On balance this route takes up no CH3CH(CH3)OH.", "net": {"reaction": "Ru(tmm)(CO)3(g) → Ru(s) + 2 C2H2(g) + 3 CO(g) + H2(g)", "electronic energy, and free energy at 200, 300 and 400 °C with each gas at 1 bar, in eV": {"rev-vdW-DF2": [6.99, 2.92, 2.18, 1.44], "r²SCAN+rVV10": [7.49, 3.42, 2.68, 1.94], "optB88-vdW": [6.82, 2.74, 2.0, 1.26], "RPBE": [6.42, 2.35, 1.61, 0.87]}, "agreement": "The functionals agree on the sign at 300 °C, where they differ by up to 1.07 eV, or 51% of its mean size.", "by_other_methods": {"about": "Enthalpy at 298 K, partly from measurement. The gases and the solid's free atoms are in each method, in Gaussians, with rev-vdW-DF2's vibrations. The atoms condense by their elements' measured enthalpies of sublimation (CRC Handbook, 2000), and a compound forms from its elements in rev-vdW-DF2. It has no spin–orbit coupling, whose lowering of a heavy atom would put deposition further downhill. No rate or simulation uses it. Against the tabulated enthalpies of 12 reductions of gaseous halides and oxides by H₂, the mean absolute error was 0.46 eV (20% of the mean size) in ωB97M-V, 0.55 (23%) in ωB97M(2) and 0.35 (15%) in CCSD(T). So ωB97M-V missed our pass mark (0.5 eV and 15%). On the 26 reactions by which the slabs' methods were checked, the mean absolute error was 0.72 eV (21% of the mean size) in ωB97M-V, 0.85 (25%) in ωB97M(2) and 0.32 (9.4%) in CCSD(T). On the 3 that burn ligands, the mean absolute error was 1.68 eV (2.7% of the mean size) in ωB97M-V, 1.68 (2.7%) in ωB97M(2) and 0.32 (2.1%) in CCSD(T) (on the 1 that gave a value). No scored case had Rh or Ir.", "enthalpy_at_25_°C_eV": {"CCSD(T)": 5.39, "ωB97M-V": 5.01, "ωB97M(2)": 5.89}}}, "doses": [{"dose": "Ru(tmm)(CO)3", "sum": "Ru(tmm)(CO)3(g) → Ru(s) + 2 C2H2(g) + 3 CO(g) + H2(g)", "steps": [{"step": "Ru(tmm)(CO)3(g) → Ru(tmm)(CO)3*", "rev-vdW-DF2": [-3.4, 0.0, 3.7, 3.7, 3.6], "r²SCAN+rVV10": [-4.0, 0.0, 3.7, 3.7, 3.6], "optB88-vdW": [-3.22, 0.0, 3.7, 3.7, 3.6], "RPBE": [-1.07, 0.0, 3.7, 3.7, 3.6]}, {"step": "Ru(tmm)(CO)3* → Ru(tmm)(CO)2* + CO*", "rev-vdW-DF2": [-0.79, 0.26, 9.1, 9.7, 10.1], "r²SCAN+rVV10": [-0.8, 0.28, 8.9, 9.4, 9.9], "optB88-vdW": [-0.86, 0.24, 9.4, 9.9, 10.2], "RPBE": [-0.97, 0.3, 8.7, 9.3, 9.8], "bonds_at_the_saddle": "Ru–C 2.22 Å", "log10_prefactor": 11.9}, {"step": "Ru(tmm)(CO)2* → Ru(tmm)(CO)* + CO*", "rev-vdW-DF2": [-0.39, 0.41, 9.2, 9.9, 10.4], "r²SCAN+rVV10": [-0.47, 0.44, 8.8, 9.6, 10.2], "optB88-vdW": [-0.28, 0.43, 9.0, 9.7, 10.3], "RPBE": [-0.26, 0.42, 9.1, 9.8, 10.4], "bonds_at_the_saddle": "Ru–C 3.21 Å", "log10_prefactor": 13.5}, {"step": "Ru(tmm)(CO)* → Ru(tmm)* + CO*", "rev-vdW-DF2": [0.23, 0.48, 7.5, 8.4, 9.1], "r²SCAN+rVV10": [0.2, 0.53, 6.9, 8.0, 8.7], "optB88-vdW": [0.21, 0.4, 8.3, 9.1, 9.7], "RPBE": [0.16, 0.44, 7.9, 8.8, 9.4], "bonds_at_the_saddle": "Ru–C 2.69 Å", "log10_prefactor": 12.6}, {"step": "Ru(tmm)* → Ru(CH2C(CH)CH2)* + H*", "rev-vdW-DF2": [-0.4, 0.43, 9.2, 9.9, 10.4], "r²SCAN+rVV10": [-0.4, 0.48, 8.7, 9.4, 10.0], "optB88-vdW": [-0.44, 0.43, 9.2, 9.9, 10.4], "RPBE": [-0.4, 0.38, 9.7, 10.3, 10.7], "bonds_at_the_saddle": "C–H 1.57 Å", "log10_prefactor": 13.7}, {"step": "Ru(CH2C(CH)CH2)* → Ru* + CH2C(CH)CH2*", "rev-vdW-DF2": [0.27, 0.71, 5.8, 7.1, 8.0], "r²SCAN+rVV10": [0.29, 0.79, 5.0, 6.4, 7.4], "optB88-vdW": [0.32, 0.73, 5.6, 6.9, 7.9], "RPBE": [0.28, 0.73, 5.6, 7.0, 7.9], "bonds_at_the_saddle": "Ru–C 2.71 Å", "log10_prefactor": 13.4}, {"step": "CH2C(CH)CH2* → CH2C(C)CH2* + H*", "rev-vdW-DF2": [-0.33, 0.27, 11.1, 11.5, 11.8], "r²SCAN+rVV10": [-0.38, 0.26, 11.2, 11.6, 11.8], "optB88-vdW": [-0.29, 0.3, 10.7, 11.2, 11.5], "RPBE": [-0.29, 0.3, 10.7, 11.2, 11.5], "bonds_at_the_saddle": "C–H 1.59 Å", "log10_prefactor": 13.8}, {"step": "CH2C(C)CH2* → CH2C(C)CH* + H*", "rev-vdW-DF2": [0.1, 0.64, 7.6, 8.6, 9.3], "r²SCAN+rVV10": [0.06, 0.63, 7.7, 8.7, 9.4], "optB88-vdW": [0.21, 0.74, 6.5, 7.7, 8.5], "RPBE": [0.19, 0.72, 6.8, 7.9, 8.7], "bonds_at_the_saddle": "C–H 1.65 Å", "log10_prefactor": 14.2}, {"step": "CH2C(C)CH* → CH2CC* + CH*", "rev-vdW-DF2": [-0.5, 0.8, 5.6, 7.0, 8.0], "r²SCAN+rVV10": [-0.6, 0.85, 5.0, 6.5, 7.6], "optB88-vdW": [-0.48, 0.77, 5.9, 7.2, 8.2], "RPBE": [-0.49, 0.66, 7.0, 8.2, 9.0], "bonds_at_the_saddle": "C–C 1.87 Å", "log10_prefactor": 14.0}, {"step": "CH2CC* → CH2C* + C*", "rev-vdW-DF2": [-0.57, 1.02, 2.2, 4.1, 5.4], "r²SCAN+rVV10": [-0.69, 1.01, 2.3, 4.1, 5.4], "optB88-vdW": [-0.57, 1.03, 2.1, 4.0, 5.3], "RPBE": [-0.53, 1.03, 2.1, 4.0, 5.3], "bonds_at_the_saddle": "C–C 2.02 Å", "log10_prefactor": 13.1}, {"step": "CH2C* → CHC* + H*", "rev-vdW-DF2": [-0.1, 0.81, 6.2, 7.5, 8.4], "r²SCAN+rVV10": [-0.18, 0.77, 6.6, 7.8, 8.7], "optB88-vdW": [0.03, 0.94, 4.8, 6.3, 7.4], "RPBE": [0.05, 0.93, 4.9, 6.4, 7.4], "bonds_at_the_saddle": "C–H 1.48 Å", "log10_prefactor": 14.6}, {"step": "CO* → CO(g)", "times": "3", "rev-vdW-DF2": [2.03, 2.03, -5.3, -1.7, 0.8], "r²SCAN+rVV10": [2.22, 2.22, -7.3, -3.4, -0.6], "optB88-vdW": [1.99, 1.99, -4.8, -1.3, 1.1], "RPBE": [1.65, 1.65, -1.2, 1.7, 3.7], "log10_prefactor": 16.2}, {"step": "CH* + C* → CHC*", "rev-vdW-DF2": [0.3, 1.35, -1.4, 1.1, 2.9], "r²SCAN+rVV10": [0.41, 1.48, -2.8, 0.0, 1.9], "optB88-vdW": [0.32, 1.36, -1.5, 1.1, 2.8], "RPBE": [0.26, 1.31, -0.9, 1.5, 3.2], "bonds_at_the_saddle": "C–C 2.12 Å", "log10_prefactor": 13.0}, {"step": "CHC* + H* → C2H2*", "times": "2", "rev-vdW-DF2": [0.07, 0.75, 5.4, 6.8, 7.8], "r²SCAN+rVV10": [0.15, 0.8, 4.9, 6.4, 7.5], "optB88-vdW": [0.02, 0.75, 5.4, 6.9, 7.8], "RPBE": [0.01, 0.74, 5.5, 6.9, 7.9], "bonds_at_the_saddle": "C–H 1.59 Å", "log10_prefactor": 13.4}, {"step": "C2H2* → C2H2(g)", "times": "2", "rev-vdW-DF2": [3.22, 3.22, -17.1, -11.2, -7.1], "r²SCAN+rVV10": [3.5, 3.5, -20.1, -13.7, -9.2], "optB88-vdW": [3.0, 3.0, -14.8, -9.3, -5.5], "RPBE": [2.42, 2.42, -8.7, -4.2, -1.1], "log10_prefactor": 17.1}, {"step": "2 H* → H2*, with no saddle by assumption", "note": "Many starts of H2* fell apart as they relaxed on the learned potential PET-MAD, so the simulation lets it split and rejoin with no saddle, beside any path that has one. DFT didn't test that.", "reaction_energy_eV": {"rev-vdW-DF2": 0.71, "r²SCAN+rVV10": 0.77, "optB88-vdW": 0.67, "RPBE": 0.66}}, {"step": "H2* → H2(g)", "rev-vdW-DF2": [0.52, 0.52, 9.1, 9.9, 10.5], "r²SCAN+rVV10": [0.69, 0.69, 7.3, 8.5, 9.3], "optB88-vdW": [0.44, 0.44, 9.9, 10.6, 11.1], "RPBE": [0.28, 0.28, 11.6, 12.0, 12.3], "log10_prefactor": 14.5}, {"step": "Ru* → Ru(s)", "reaction_energy_eV": {"rev-vdW-DF2": -1.34, "r²SCAN+rVV10": -1.37, "optB88-vdW": -1.26, "RPBE": -1.24}}]}]}, "competing_reactions": {"fastest_steps_of_each_reactant_and_ligand": {"Ru(tmm)(CO)3*": [{"step": "Ru(tmm)(CO)3* → Ru(CH2C(CH)CH2)(CO)3* + H*", "rev-vdW-DF2": [-0.92, 0.36, 10.1, 10.5, 10.9], "r²SCAN+rVV10": [-1.0, 0.38, 9.9, 10.4, 10.8], "optB88-vdW": [-0.76, 0.49, 8.8, 9.5, 10.0], "RPBE": [-0.58, 0.59, 7.6, 8.5, 9.2], "bonds_at_the_saddle": "C–H 1.55 Å", "log10_prefactor": 13.7}, {"step": "Ru(tmm)(CO)3* → Ru(tmm)(CO)2* + CO*", "values": "as above"}, {"step": "Ru(tmm)(CO)3* → Ru(CO)3* + tmm*", "note": "Its top is the highest of several saddles.", "rev-vdW-DF2": [-1.14, 0.41, 8.4, 9.1, 9.6], "r²SCAN+rVV10": [-1.18, 0.39, 8.6, 9.3, 9.7], "optB88-vdW": [-1.15, 0.49, 7.6, 8.4, 9.0], "RPBE": [-1.01, 0.68, 5.6, 6.8, 7.6], "bonds_at_the_saddle": "Ru–C 2.17 Å", "log10_prefactor": 12.7}, {"step": "Ru(tmm)(CO)3* → Ru(tmm)(CO)3(g)", "rev-vdW-DF2": [3.4, 3.4, -18.3, -12.0, -7.5], "r²SCAN+rVV10": [4.0, 4.0, -24.7, -17.2, -12.0], "optB88-vdW": [3.22, 3.22, -16.4, -10.3, -6.1], "RPBE": [1.07, 1.07, 6.5, 8.5, 9.9], "log10_prefactor": 17.9}], "CH3CH(CH3)OH*": [{"step": "CH3CH(CH3)OH* → CH3CH(CH3)OH(g)", "rev-vdW-DF2": [0.91, 0.91, 7.3, 8.9, 9.9], "r²SCAN+rVV10": [1.1, 1.1, 5.3, 7.2, 8.5], "optB88-vdW": [0.97, 0.97, 6.7, 8.4, 9.5], "RPBE": [0.02, 0.02, 13.0, 13.1, 13.1], "log10_prefactor": 16.9}, {"step": "CH3CH(CH3)OH* → CH3CH(CH3)O* + H*", "rev-vdW-DF2": [-0.79, 0.7, 7.7, 8.6, 9.2], "r²SCAN+rVV10": [-0.89, 0.75, 7.1, 8.1, 8.8], "optB88-vdW": [-0.75, 0.75, 7.1, 8.1, 8.8], "RPBE": [-0.51, 0.87, 5.8, 7.1, 7.9], "bonds_at_the_saddle": "O–H 1.43 Å", "log10_prefactor": 14.7}, {"step": "CH3CH(CH3)OH* → CH3CH(CH2)OH* + H*", "rev-vdW-DF2": [-0.24, 0.6, 7.2, 8.1, 8.7], "r²SCAN+rVV10": [-0.37, 0.57, 7.5, 8.3, 8.9], "optB88-vdW": [-0.09, 0.71, 6.0, 7.1, 7.9], "RPBE": [0.12, 0.86, 4.4, 5.7, 6.7], "bonds_at_the_saddle": "C–H 1.52 Å", "log10_prefactor": 13.3}], "tmm*": [{"step": "tmm* → CH2C(CH)CH2* + H*", "rev-vdW-DF2": [0.2, 0.77, 6.4, 7.6, 8.4], "r²SCAN+rVV10": [0.14, 0.75, 6.6, 7.7, 8.5], "optB88-vdW": [0.34, 0.91, 5.0, 6.4, 7.4], "RPBE": [0.33, 0.88, 5.2, 6.6, 7.6], "bonds_at_the_saddle": "C–H 1.60 Å", "log10_prefactor": 14.4}], "CO*": [{"step": "CO* → CO(g)", "values": "as above"}, {"step": "CO* → C* + O*", "rev-vdW-DF2": [-0.25, 2.03, -8.7, -5.1, -2.5], "r²SCAN+rVV10": [-0.44, 2.07, -9.1, -5.4, -2.8], "optB88-vdW": [-0.18, 2.13, -9.8, -5.9, -3.2], "RPBE": [0.21, 2.42, -12.9, -8.5, -5.4], "bonds_at_the_saddle": "C–O 1.77 Å", "log10_prefactor": 12.8}]}, "the_precursor_alone": {"about": "One dose and purge of the precursor on the clean face at 400 °C, in rev-vdW-DF2's simulation.", "gases_given_off_less_taken_up_per_nm2": {"CO(g)": 13, "H2(g)": 10, "Ru(tmm)(CO)3(g)": -4.3, "C2H2(g)": 2.2, "CH3CCH(g)": 0.023}, "left_on_each_nm2": {"C2*": 5.3, "CHC*": 0.43, "CH2CC*": 0.36, "CH*": 0.33, "C*": 0.052}, "one_of_its_routes": "Ru(tmm)(CO)3(g) → Ru(s) + C2H2(g) + 3 CO(g) + 2 H2(g) + C2*", "steps": [{"step": "Ru(tmm)(CO)3(g) → Ru(tmm)(CO)3*", "values": "as above"}, {"step": "Ru(tmm)(CO)3* → Ru(CH2C(CH)CH2)(CO)3* + H*", "values": "as above"}, {"step": "Ru(CH2C(CH)CH2)(CO)3* → Ru(CO)3* + CH2C(CH)CH2*", "note": "Its top isn't a converged saddle, but is held where a learned potential's was.", "rev-vdW-DF2": [-0.03, 0.51, 7.8, 8.9, 9.6], "r²SCAN+rVV10": [-0.03, 0.59, 7.0, 8.2, 9.0], "optB88-vdW": [-0.05, 0.41, 8.9, 9.8, 10.4], "RPBE": [-0.11, 0.17, 11.4, 11.8, 12.1], "log10_prefactor": 13.4}, {"step": "Ru(CO)3* → Ru(CO)2* + CO*", "note": "Its top isn't a converged saddle, but is held where a learned potential's was.", "rev-vdW-DF2": [-0.11, 0.21, 11.0, 11.3, 11.6], "r²SCAN+rVV10": [-0.18, 0.24, 10.7, 11.1, 11.4], "optB88-vdW": [-0.08, 0.23, 10.8, 11.2, 11.5], "RPBE": [-0.05, 0.26, 10.4, 10.9, 11.2], "log10_prefactor": 13.2}, {"step": "CH2C(CH)CH2* → CH2C(C)CH2* + H*", "values": "as above"}, {"step": "CH2C(C)CH2* → CH2C(C)CH* + H*", "values": "as above"}, {"step": "CH2C(C)CH* → CH2CC* + CH*", "values": "as above"}, {"step": "Ru(CO)2* → Ru(CO)* + CO*", "rev-vdW-DF2": [0.18, 0.41, 9.1, 9.9, 10.5], "r²SCAN+rVV10": [0.25, 0.51, 8.0, 9.0, 9.7], "optB88-vdW": [0.07, 0.33, 10.0, 10.6, 11.1], "RPBE": [-0.23, 0.13, 12.1, 12.4, 12.6], "bonds_at_the_saddle": "Ru–O 3.27 Å", "log10_prefactor": 13.5}, {"step": "CH2CC* → CH2C* + C*", "values": "as above"}, {"step": "Ru(CO)* → Ru* + CO*", "rev-vdW-DF2": [-0.19, 0.27, 10.0, 10.5, 10.9], "r²SCAN+rVV10": [-0.21, 0.27, 9.9, 10.5, 10.8], "optB88-vdW": [-0.22, 0.26, 10.1, 10.5, 10.9], "RPBE": [-0.22, 0.31, 9.6, 10.2, 10.6], "bonds_at_the_saddle": "Ru–C 2.84 Å", "log10_prefactor": 12.9}, {"step": "CH2C* → CHC* + H*", "values": "as above"}, {"step": "CHC* → C2* + H*", "rev-vdW-DF2": [0.48, 1.31, 0.7, 2.9, 4.5], "r²SCAN+rVV10": [0.42, 1.31, 0.7, 2.9, 4.5], "optB88-vdW": [0.52, 1.35, 0.3, 2.6, 4.2], "RPBE": [0.55, 1.37, 0.0, 2.4, 4.0], "bonds_at_the_saddle": "C–H 1.60 Å", "log10_prefactor": 14.4}, {"step": "CO* → CO(g)", "times": "3", "values": "as above"}, {"step": "C* + H* → CH*", "rev-vdW-DF2": [-0.05, 0.79, 4.9, 6.4, 7.5], "r²SCAN+rVV10": [0.04, 0.86, 4.2, 5.8, 7.0], "optB88-vdW": [-0.11, 0.79, 5.0, 6.4, 7.5], "RPBE": [-0.12, 0.78, 5.1, 6.6, 7.6], "bonds_at_the_saddle": "C–H 1.62 Å", "log10_prefactor": 13.4}, {"step": "2 CH* → C2H2*", "rev-vdW-DF2": [0.42, 1.22, -0.2, 2.1, 3.7], "r²SCAN+rVV10": [0.53, 1.34, -1.6, 1.0, 2.7], "optB88-vdW": [0.45, 1.23, -0.4, 2.0, 3.6], "RPBE": [0.38, 1.17, 0.3, 2.5, 4.1], "bonds_at_the_saddle": "C–C 2.09 Å", "log10_prefactor": 12.8}, {"step": "C2H2* → C2H2(g)", "values": "as above"}, {"step": "2 H* → H2*, with no saddle by assumption", "times": "2", "values": "as above"}, {"step": "H2* → H2(g)", "times": "2", "values": "as above"}, {"step": "Ru* → Ru(s)", "values": "as above"}]}, "by_thermodynamics": {"about": "Each reactant's most favourable overall reaction by itself or with the film, whatever its rate, among the calculated solids and this network's gases, by rev-vdW-DF2's free energy at 300 °C.", "Ru(tmm)(CO)3": {"reaction": "Ru(tmm)(CO)3(g) → Ru(s) + 4 C(s) + 3/2 CO2(g) + 3/2 CH4(g)", "electronic energy, and free energy at 200, 300 and 400 °C with each gas at 1 bar, in eV": {"rev-vdW-DF2": [-3.36, -4.34, -4.53, -4.72], "r²SCAN+rVV10": [-3.42, -4.4, -4.59, -4.78], "optB88-vdW": [-3.28, -4.26, -4.45, -4.64], "RPBE": [-2.65, -3.63, -3.83, -4.01]}, "agreement": "The functionals agree on the sign at 300 °C, where they differ by up to 0.76 eV, or 17% of its mean size."}, "CH3CH(CH3)OH": {"reaction": "CH3CH(CH3)OH(g) → 1/2 C(s) + 1/2 CO2(g) + 2 CH4(g)", "electronic energy, and free energy at 200, 300 and 400 °C with each gas at 1 bar, in eV": {"rev-vdW-DF2": [-0.65, -1.7, -1.89, -2.07], "r²SCAN+rVV10": [-0.63, -1.68, -1.87, -2.05], "optB88-vdW": [-0.7, -1.75, -1.94, -2.12], "RPBE": [-0.94, -1.99, -2.18, -2.36]}, "agreement": "The functionals agree on the sign at 300 °C, where they differ by up to 0.31 eV, or 16% of its mean size."}}, "decomposition_in_the_gas": {"method": "Single points in Gaussian bases in our DFT code, on PBE0-D3(BJ) structures, for the single steps that a search with the learned potential OrbMol-v2 found likeliest. Saddles have transition-state theory's rates, and bonds that break without one a ceiling, from rejoining at every collision. The rates are for 10 Pa of the vapour in 100 Pa of N2, and are forward ones alone, so less is lost where the products rejoin. Surfaces, chains and routes of several steps aren't counted, and can be far faster. Against 5 measured rates of silanes' and aluminium alkyls' eliminations at high pressure, the rates were off by a mean factor of 18.1 in ωB97M-V, 19.8 in PBE0-D3(BJ) and 86.0 in r²SCAN-D4. As free-energy barriers, in ωB97M-V, 8 differences between them of over 0.2 eV (0.68 on average) were 29% off, and 100% had the right sign. So ωB97M-V missed our pass mark (tenfold, with differences under 50% off and 85% right in sign). No transition metal's rate was checked, nor the slowing at low pressure. These rates aren't in the simulation.", "Ru(tmm)(CO)3": {"fastest_at_400_°C": "Ru(tmm)(CO)3 → Ru(tmm)(CO)2 + CO", "log10 of a ceiling on the calculated channels' forward rate per second at 200, 300 and 400 °C": {"ωB97M-V": [-0.9, 2.5, 4.6], "PBE0-D3(BJ)": [-3.2, 0.6, 3.2], "r²SCAN-D4": [-3.7, 0.2, 2.9], "ωB97M(2)": [-2.6, 1.1, 3.6], "CCSD(T)": [-1.5, 2.0, 4.3]}}, "CH3CH(CH3)OH": {"fastest_at_400_°C": "CH3CH(CH3)OH → CH3CHCH2 + H2O", "log10 of the calculated channels' forward rate per second at 200, 300 and 400 °C": {"ωB97M-V": [-16.1, -10.9, -7.3], "PBE0-D3(BJ)": [-15.7, -10.5, -6.9], "r²SCAN-D4": [-14.0, -9.2, -5.6], "ωB97M(2)": [-16.6, -11.3, -7.6], "CCSD(T)": [-16.9, -11.6, -7.8]}}}}, "simulated_growth": {"about": "Simulated every 25 °C. Growth is the metal's atoms a nm² in the last cycle, and counts from 0.15. It's unlimited, as in chemical vapour deposition, if it's over 30 or if a dose of the precursor by itself still deposits over a quarter as much after 200 to 1,900 s of it, on the shared steps, which lack any traps or routes that this cycle's add. That deposit may then still be changing, by tenfold or more. What one reactant deposits otherwise is named at about that share, and etching is a net loss of the metal. Such rates assume an endless supply of gas. Self-limited growth needn't be saturated, since the cycle may clear the residues that stop a reactant by itself. A window is where growth is self-limited, the metal's share of the deposit is within 9 at.% of the film's, the precursor doesn't go on depositing with its residues, and no foreign solid is named. One is named only if it's favoured at the end of every dose (in unlimited growth, of the precursor's), among the elements and the incomplete set of compounds, nearly all binary, that were calculated. The face also has to hold over one atom a nm² of each of its foreign elements, even if only in whole ligands, so a solid may be favoured within a window too. Of several, the one that gains most for each of its atoms is named, though another may be more stable. All four functionals put every checked deposition from a halide, a carbonyl or RuO4 too far uphill, by about half of its enthalpy's mean size, so a lack of growth, or etching, may be false even where they agree.", "doubt": "The precursor's carbon has no sink in the model's main runs, so any that stays shuts the face, and limits the growth by assumption. A lack of deposition by the precursor alone, or a window's upper end, is therefore no sign that it's stable. In the other limit, if its carbon can also become graphite with no barrier, which may be too easy, the precursor alone first goes on depositing at 300 °C in rev-vdW-DF2. Only bare C atoms and chains become graphite, so any other fragments can jam the face, and delay that by over 100 K.", "rev-vdW-DF2": {"outcomes": {"50 to 325 °C": "no growth of Ru, with solid C favoured", "350 °C": "no growth of Ru, with solid C favoured; the precursor by itself deposits more if its residues can form RuC (which is unstable to its elements at 300 °C, and so stands for an impure film)", "375 to 650 °C": "unlimited growth, with solid C favoured; the precursor by itself deposits more if its residues can form RuC (which is unstable to its elements at 300 °C, and so stands for an impure film)"}, "°C": [100, 150, 200, 250, 300, 350, 400], "Ru in a cycle": [0, 0, 0, 0, 0.041, 0.13, 0.34], "Ru from the precursor alone, with no sink for its carbon": [0, 0, 0, 0, 0.01, 0.12, 0.43], "the same if its residues can form solids": [0, 0, 0.0057, 0, 0.0053, 0.26, 1.4], "Ru from the precursor alone, if its residues can form solids, and its carbon graphite, with no barrier": [0.018, 0, 0, 0, 5.3, 5.5, 9.0], "C left in broken ligands by its first dose": [8.2, 15, 16, 15, 15, 14, 13], "at_350_°C_where_the_cycles_give_no_growth": {"left_on_each_nm2": {"C2*": 5.9, "CHC*": 0.31, "CH*": 0.23, "CH2CC*": 0.21}, "most_limiting_step": "C2H2* → C2H2(g), in the dose and purge of Ru(tmm)(CO)3. Its barrier on the bare face is 3.22 eV. Made ten times faster both ways, it raises the growth a few cycles later from 0.13 to 1.6, the most of 16 tried that pile up no residue. Over the last 20 of 200 more cycles the mean growth is 1.6 with that haste, and 0.13 without."}}, "r²SCAN+rVV10": {"outcomes": {"50 to 350 °C": "no growth of Ru, with solid C favoured", "375 °C": "no growth of Ru, with solid C favoured; the precursor by itself deposits more if its residues can form RuC (which is unstable to its elements at 300 °C, and so stands for an impure film)", "400 to 650 °C": "unlimited growth, with solid C favoured; the precursor by itself deposits more if its residues can form RuC (which is unstable to its elements at 300 °C, and so stands for an impure film)"}, "°C": [100, 150, 200, 250, 300, 350, 400], "Ru in a cycle": [0, 0, 0, 0, 0.011, 0.072, 0.18], "Ru from the precursor alone, with no sink for its carbon": [0.014, 0, 0, 0, 0, 0.042, 0.21], "the same if its residues can form solids": [0.014, 0, 0, 0, 0, 0.067, 0.51], "Ru from the precursor alone, if its residues can form solids, and its carbon graphite, with no barrier": [0.015, 0, 0, 0, 0.0056, 5.4, 6.0], "C left in broken ligands by its first dose": [7.9, 11, 16, 16, 15, 15, 14], "at_375_°C_where_the_cycles_give_no_growth": {"left_on_each_nm2": {"C2*": 5.7, "CH2CC*": 0.34, "CHC*": 0.33, "CH*": 0.27}, "most_limiting_step": "C2H2* → C2H2(g), in the dose and purge of Ru(tmm)(CO)3. Its barrier on the bare face is 3.50 eV. Made ten times faster both ways, it raises the growth a few cycles later from 0.12 to 1.2, the most of 16 tried that pile up no residue. Over the last 20 of 200 more cycles the mean growth is 1.2 with that haste, and 0.12 without."}}, "optB88-vdW": {"outcomes": {"50 to 275 °C": "no growth of Ru, with solid C favoured", "300 °C": "self-limited growth, with solid C favoured", "325 to 350 °C": "unlimited growth, with solid C favoured", "375 to 650 °C": "unlimited growth, with solid C favoured; the precursor by itself deposits more if its residues can form RuC (which is unstable to its elements at 300 °C, and so stands for an impure film)"}, "°C": [100, 150, 200, 250, 300, 350, 400], "Ru in a cycle": [0, 0, 0, 0.019, 0.24, 1.7, 4.4], "Ru from the precursor alone, with no sink for its carbon": [0, 0, 0, 0.0052, 0.024, 0.96, 3.9], "the same if its residues can form solids": [0, 0, 0.006, 0, 0.047, 1.1, 6.3], "Ru from the precursor alone, if its residues can form solids, and its carbon graphite, with no barrier": [0, 0, 0, 0, 5.2, 5.5, 10], "still_changing_in_the_last_cycle": "75 °C", "C left in broken ligands by its first dose": [8.3, 16, 15, 15, 15, 14, 12], "at_275_°C_where_the_cycles_give_no_growth": {"left_on_each_nm2": {"CH2CC*": 3.5, "C2*": 1.2, "CH*": 0.47, "CHC*": 0.41}, "most_limiting_step": "C2H2* → C2H2(g), in the dose and purge of Ru(tmm)(CO)3. Its barrier on the bare face is 3.00 eV. Made ten times faster both ways, it raises the growth a few cycles later from 0.074 to 0.25, the most of 14 tried that pile up no residue. Over the last 20 of 200 more cycles the mean growth is 0.23 with that haste, and 0.074 without."}}, "RPBE": {"outcomes": {"50 to 650 °C": "no growth of Ru, with solid C favoured"}, "°C": [100, 150, 200, 250, 300, 350, 400], "Ru in a cycle": [0, 0, 0, 0, 0, 0, 0], "Ru from the precursor alone, with no sink for its carbon": [0, 0, 0, 0, 0, 0, 0], "Ru from the precursor alone, if its residues can form solids, and its carbon graphite, with no barrier": [0, 0, 5.4, 58, 910, 3600, 4700], "C left in broken ligands by its first dose": [5.5, 9.5, 9.1, 7.7, 5.0, 4.2, 4.2], "at_400_°C_where_the_cycles_give_no_growth": {"left_on_each_nm2": {"C*": 2.3, "C2*": 2.0}, "most_limiting_step": "The face is still slowly filling with C, of which the doses remove less than they bring."}}, "rev-vdW-DF2, if every adsorbate crowds every other": {"50 to 300 °C": "no growth of Ru, with solid C favoured", "325 to 650 °C": "unlimited growth, with solid C favoured; the precursor by itself deposits more if its residues can form RuC (which is unstable to its elements at 300 °C, and so stands for an impure film)"}}, "one_simulated_cycle": {"about": "Cycle 31 of rev-vdW-DF2's simulation at 375 °C, on each nm². Only the largest amounts are given.", "doses": [{"dose": "Ru(tmm)(CO)3", "gases_given_off_less_taken_up": {"CO(g)": 0.61, "C2H2(g)": 0.32, "Ru(tmm)(CO)3(g)": -0.2, "H2(g)": 0.11}, "left_after_its_purge": {"C2*": 6.1, "CHC*": 0.24, "CH*": 0.18, "CH2CC*": 0.15}}, {"dose": "CH3CH(CH3)OH", "gases_given_off_less_taken_up": {"H2(g)": 0.092, "C2H2(g)": 0.091}, "left_after_its_purge": {"C2*": 6.3, "CHC*": 0.16, "CH*": 0.12}}]}, "simulated_window_up_to_400_°C": {"rev-vdW-DF2": "none", "r²SCAN+rVV10": "none", "optB88-vdW": "none", "RPBE": "none", "agreement": "No functional has one.", "rev-vdW-DF2, if every adsorbate crowds every other": "none", "self-limited growth, without the window's other conditions": {"rev-vdW-DF2": "none", "r²SCAN+rVV10": "none", "optB88-vdW": "300 °C", "RPBE": "none"}}}